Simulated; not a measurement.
{"formula": "AgP3S6", "space_group": "P2/c", "property": "dielectric response", "method": {"name": "r²SCAN perturbation theory for the field, and r²SCAN+rVV10 finite displacements for the vibrations, at 0 K", "program": "dft", "known_error": "In our tests against measurements, in r²SCAN, electronic permittivities over 5, in transition metals' compounds, were typically 16% too high (12 crystals)."}, "notes": ["The indices and the reflectance, at normal incidence, hold well below the gap and above the vibrations, and the polarisability is by Clausius and Mossotti's relation. A single permittivity is a mean over directions, and the single index and the reflectance follow from the mean electronic permittivity. The principal indices are listed lowest first, and the birefringence is their spread.", "Tensors have x along a and y in the plane of a and b, and a Born tensor is that of the atom at its site's listed position, with a row for each direction of the field. An element's sites are numbered in the structure's order.", "The listed frequencies are harmonic, at Γ and transverse, with each degenerate set given once, and a negative one is imaginary. Stability away from Γ wasn't calculated.", "The remaining notes are on the crystal's structure and ground state.", "r²SCAN+rVV10 puts Cu's and Ag's filled d levels too high, so such a compound's gap is typically 0.6 to 1.1 eV too narrow, and can close."], "values": {"static_permittivity": null, "electronic_permittivity": 6.94, "ionic_permittivity": null, "refractive_index": 2.63, "principal_refractive_indices": [2.178, 2.63, 3.024], "birefringence": 0.846, "reflectance_below_the_gap": 0.202, "electronic_polarisability_Å3_per_formula_unit": 34.3, "static_permittivity_tensor": null, "electronic_permittivity_tensor": [[5.11, 0, -1.21], [0, 6.92, 0], [-1.21, 0, 8.78]], "born_charges_e": [{"site": "Ag", "mean": 1.18, "tensor": [[0.8, 0, -0.23], [0, 1.55, 0], [-0.25, 0, 1.19]]}, {"site": "P1", "mean": 3.19, "tensor": [[2.17, 0, -1.36], [0, 2.84, 0], [-1.56, 0, 4.57]]}, {"site": "P2", "mean": 2.33, "tensor": [[0.46, -1.2, -0.55], [-0.59, 2.91, -0.23], [0, 1.28, 3.62]]}, {"site": "S1", "mean": -1.25, "tensor": [[-0.18, 0.11, 0.33], [0.4, -1.06, 0.56], [-0.3, 0.71, -2.49]]}, {"site": "S2", "mean": -1.88, "tensor": [[-1.11, 0.4, 0.96], [-0.09, -1.82, -0.44], [1.35, -1.09, -2.71]]}, {"site": "S3", "mean": -1.39, "tensor": [[-0.65, 0.24, 0.06], [0.2, -2.22, 0.58], [-0.14, 0.47, -1.29]]}], "infrared_active_frequencies_cm-1": [-55, -21, 44, 86, 93, 119, 124, 142, 142, 169, 197, 203, 213, 226, 233, 240, 265, 267, 358, 358, 389, 437, 502, 524, 566, 609, 633], "permittivity_that_each_adds": null, "other_optical_frequencies_cm-1": [-88, -14, 35, 50, 63, 67, 87, 104, 116, 125, 135, 146, 170, 200, 200, 207, 229, 235, 244, 263, 275, 350, 357, 381, 431, 502, 524, 565, 602, 655], "highest_polar_longitudinal_frequency_cm-1": 658}, "structure": {"cell": {"a": 6.692, "b": 11.42, "c": 5.857, "beta": 104.94}, "sites": [["Ag", "2e", 0, 0.0472, 0.25], ["P", "2e", 0, 0.3805, 0.25], ["P", "4g", 0.1715, 0.2434, 0.7979], ["S", "4g", 0.2248, 0.2543, 0.4593], ["S", "4g", 0.2437, 0.3915, -0.0103], ["S", "4g", 0.2934, 0.0968, 0.9528]], "relaxed_in": "r²SCAN+rVV10", "starting_structure": "a calculated one from the Open Quantum Materials Database"}, "ground_state": {"method": "r²SCAN+rVV10", "program": "dft", "energy_above_hull_meV_per_atom": 44, "magnetic_order": "none"}, "notes_on_the_results": {"notes": ["The static permittivity is too unsure to count as a result. A vibration at Γ is imaginary, at 88i cm⁻¹, so in r²SCAN+rVV10 the crystal would distort, unless zero-point motion or heat holds it. The ions' response holds only at a minimum. Moving the atoms along the vibration at 88i cm⁻¹ would lower the space group to P-1. From the electrons and the real vibrations alone, the static permittivity would be 9.60 along b, and from 5.31 to 28.2 in the plane of a and c, with a mean of 14.4. That leaves out a polar vibration that came out imaginary or at zero, so a real crystal's value may be far higher for a field along that vibration's dipole.", "The lowest optical vibration's kinetic energy is 53% S and 46% P, and the highest one's 62% P and 38% S.", "By site, the lowest vibration's kinetic energy is 40% P1, 34% S2 and 17% S1.", "The structure's symmetry forbids piezoelectricity."]}, "run_times": {"this_property": ["r²SCAN+rVV10 finite-difference Γ-point phonons with their ground state (20 atoms, 40 k-points): 1.8 min on 16 vCPUs (AMD EPYC).", "r²SCAN DFPT permittivity and Born charges with their ground state (20 atoms, 40 k-points, further k-points of its own for the field's response): 16 s on 16 vCPUs (AMD EPYC).", "Together these used 33 vCPU-minutes."]}}